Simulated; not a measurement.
{"formula": "Ba9In3O2", "space_group": "P-3m1", "property": "Bader charges", "method": {"name": "r²SCAN, with Bader's analysis of the density", "program": "our DFT code", "known_error": "In our tests on over 100 crystals, our DFT code's and VASP's mean charges of an element differed by 0.01 e in the median, and by about 0.3 e at most, in perchlorates, where our DFT code's match a calculation with all the electrons."}, "notes": ["Sites are numbered by element in the order of the structure's list, and are given only where an element's atoms differ by 0.05 e or more.", "A Bader charge is not an oxidation state: in a salt it's usually smaller, and in an alloy it also counts how the atoms share the space.", "Our own script averages the atoms' charges, and gives any maximum of the density on a bond between two like atoms of a non-metal or metalloid to those atoms.", "Electrons between the atoms, as in an electride, count as an atom's unless the density has a maximum there.", "The remaining notes are on the crystal's structure and ground state.", "r²SCAN can give a metal moments that are too large, or that the real one lacks, and can choose the wrong order."], "structure": {"cell": {"a": 7.89, "c": 9.676}, "sites": [["Ba", "3e", 0.5, 0, 0], ["Ba", "6i", 0.1735, 0.8265, 0.3231], ["In", "1a", 0, 0, 0], ["In", "2d", "1/3", "2/3", 0.6642], ["O", "2d", "1/3", "2/3", 0.1674]], "relaxed_in": "r²SCAN", "starting_structure": "a calculated one from the Alexandria database"}, "values": {"mean_charges_e": {"Ba": 1.05, "In": -2.05, "O": -1.48}, "charges_of_unlike_sites_e": {"Ba1": 1.12, "Ba2": 1.02}, "mean_basin_volumes_Å3": {"Ba": 32.9, "In": 61.9, "O": 16.2}, "electrons_outside_the_atoms_per_formula_unit": 0.37}, "ground_state": {"method": "r²SCAN", "program": "our DFT code", "energy_above_hull_meV_per_atom": 33, "magnetic_order": "ferromagnetic"}, "notes_on_the_results": {"notes": ["The density has maxima away from the nuclei, whose 0.37 electrons per formula unit belong to no atom."]}, "run_times": {"this_property": ["Our DFT code, r²SCAN single point with Bader charges (14 atoms, 240 k-points, spin-polarised): 45 s on 16 vCPUs (AMD EPYC)."]}}